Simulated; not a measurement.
{"property": "adsorption energy", "adsorbate": "NH2", "adsorbate_name": "amino radical", "adsorbate_formula": "H2N", "surface": "bare α-Al₂O₃(1-102)", "series": ["Adsorption of NHx on bare α-Al₂O₃(1-102), changing the number of H", "Adsorption of the radicals CH3, NH2, OH and F on bare α-Al₂O₃(1-102), changing the element", "Adsorption of NH2 on bare Al₂O₃, changing its form and face", "Adsorption of NH2 on α-Al₂O₃(1-102), changing how the surface is ended"], "definition": "The energy of the slab with one adsorbate, less those of the relaxed clean slab and the free adsorbate, so that a negative one means binding. It has no zero-point, thermal or spin–orbit term.", "method": "Plane-wave PAW DFT, with a dipole correction and Gaussian smearing of 0.01 eV, extrapolated to none. r²SCAN+rVV10 relaxed the slabs at a cutoff of 570 eV with the Γ point. rev-vdW-DF2, RPBE-D3, HSE06-D3 and ωB97M-V are self-consistent single points on those structures, at 510 eV (570 for ωB97M-V). D3 is the dftd3 library's, with zero damping for RPBE and Becke–Johnson damping for HSE06. The free adsorbate is in a box, at Γ. The DFT code's cutoffs are the middle of a smooth edge, and its single points have its search for lower electronic states. Its runs with the adsorbate are spin-polarised, with the total moment held.", "slab": "The slab was cut from the bulk crystal, with 3 layers of five planes, of which the lowest is held. Its back is bare and relaxed. Its cell has 90 O and 60 Al, and one adsorbate on one side, which is 0.82 per nm².", "search": "The learned potential PET-MAD with D3 proposed poses from 80 starts and 24 further moves. DFT took a few steps in 1 trial, and went on to relax 1. The search was for the whole molecule, and didn't look for its reactions, whose products may lie much lower. Starts were put in contact, so a barrier may lie between the gas and a structure here.", "known_errors": "Against 25 measured energies of small molecules on bare MgO, TiO₂ and ZnO, r²SCAN+rVV10 passed our check. It missed them by 0.12 eV on average (20% of their mean), always binding too strongly, and changes between like cases by 0.08 eV (23%). The other methods' errors in the energies were 9% in rev-vdW-DF2, 17% in RPBE-D3, 24% in HSE06-D3 and 19% in ωB97M-V. None of those adsorbates was a radical or a reactive fragment, so this case counts as unchecked. In 76 adsorptions of molecules on silicon and, less often, its oxide and nitride, mostly weak ones, the mean differences from our values corrected to CCSD(T) were 8% (0.05 eV) for r²SCAN+rVV10, 10% for rev-vdW-DF2, 12% for ωB97M-V, 15% for RPBE-D3 and 17% for HSE06-D3. In 70 random cases, two searches that were at least as thorough as this one differed by over 0.05 eV in five (by up to 1.2 eV, or about 50%), and in a sixth only one of them found a minimum with the molecule whole. So a lower structure is missed in a few per cent or more. In 25 cases, 1.3 to 2 times the area moved the energy by 0.02 eV on average (1%), and 0.19 at most. In 27 cases on nine crystalline faces, a slab half as thick again moved it by 0.01 eV on average (1%) and 0.08 at most, but on rutile TiO₂(110) the thickness moved it by up to 0.3 eV (12%).", "adsorption_energy_eV": {"r²SCAN+rVV10": -1.56, "rev-vdW-DF2": -1.52, "RPBE-D3": -1.4, "HSE06-D3": -1.48, "ωB97M-V": -1.46}, "agreement": "The 5 functionals agree on the sign. They span 0.16 eV, or 10% of r²SCAN+rVV10's value.", "in_r²SCAN+rVV10": {"geometry": {"about": "A bond here is a distance within 0.4 Å of the sum of two covalent radii, or 0.3 Å with H.", "binding": "Its N is bonded to 1 Al of the surface. It donates 1 hydrogen bond.", "bonds_to_the_surface": {"adsorbate N (which had bonds to 2 H) to surface Al (which had bonds to 5 O)": {"ang": [1.96], "bond_index_ICOBI": [0.46]}}, "hydrogen_bonds_ang": [{"adsorbate N–H···O": 1.92}], "height_of_its_lowest_N_over_the_outermost_O_ang": 1.45, "its_most_changed_bonds_free_and_adsorbed_ang": {"N–H": [[1.026, 1.016], [1.026, 1.035]]}, "angles_free_and_adsorbed_deg": {"at its bonded N": [[102.8], [114.2]]}, "largest_move_in_the_slab_but_for_H_ang": {"Al": 0.18}, "shortest_distance_to_its_periodic_images_ang": 9.59}, "parts_of_the_energy_eV": {"straining_the_slab": 0.27, "straining_the_adsorbate": 0.09, "joining_the_two_in_those_shapes": -1.92}, "rVV10's_term_within_the_whole_eV": -0.13, "bader_charges_e": {"net_on_the_adsorbate's_atoms": -0.07, "at_its_closest_bonds_before_and_after": {"adsorbate N (which had bonds to 2 H)": [-0.67, -0.96], "surface Al (which had bonds to 5 O)": [2.58, 2.59]}}, "dipole_of_the_free_adsorbate_debye": 1.77, "shift_of_the_vacuum_level_on_adsorption_eV": -0.58, "moments_muB": {"free_adsorbate": 1.0, "clean_slab": 0.0, "slab_with_the_adsorbate": 1.0, "of_which_on_the_adsorbate_by_hirshfeld": 0.87}, "vibrations": {"about": "Harmonic and unscaled. The slab is fixed but for atoms bonded to the adsorbate (unless 6.5 or more times as heavy as their partner), so some modes are partly the slab's. The zero-point change is with all of it fixed. The adsorbed list has only modes with over 12% of their kinetic energy on the adsorbate. Modes against the surface are rough, and those under 100 cm⁻¹ aren't listed.", "free_per_cm": [3455, 3361, 1531], "adsorbed_per_cm": [3546, 3197, 1466, 746, 674, 544, 409, 299, 285, 181], "change_of_zero_point_energy_on_adsorption_eV": 0.14}, "structure": {"about": "In Å, from the slab's nearest atom, with z along the outward normal.", "cell_ang": [[10.798, 0.0, 0.0], [0.674, 11.272, 0.0], [0.0, 0.0, 26.0]], "adsorbate": ["N -2.37 0.38 1.43", "H -2.69 0.42 2.39", "H -1.41 0.02 1.31"], "nearest_atoms_of_the_slab": ["O 0.00 0.00 0.00", "Al -3.29 0.77 -0.26", "O -2.43 -0.97 -0.96", "O -1.65 1.56 -0.97", "O -4.68 -0.41 -0.01", "Al 0.24 1.78 -0.46", "O -4.21 2.27 -0.02", "Al -0.97 -0.10 -1.73", "O -0.48 -2.65 -0.02", "Al 0.88 -1.49 -0.45", "Al -2.20 -2.75 -0.45"]}}, "orbital_levels_from_the_vacuum_eV": {"about": "A thin slab's edges differ from a thick crystal's, and may be those of either face. An empty level within 1.2 eV of the vacuum is left out.", "r²SCAN+rVV10": {"clean_slab_over_the_whole_zone": {"highest_filled": -6.55, "lowest_empty": -1.76}, "free_adsorbate": {"highest_filled": -7.51, "lowest_empty": -3.56}, "with_the_adsorbate_on_the_mesh": {"highest_filled": -5.99, "lowest_empty": -4.94, "shares_of_those_on_the_adsorbate": [0.0, 0.86]}}, "HSE06": {"clean_slab_over_the_whole_zone": {"highest_filled": -7.35, "lowest_empty": -1.57}, "free_adsorbate": {"highest_filled": -8.4, "lowest_empty": -3.23}, "with_the_adsorbate_on_the_mesh": {"highest_filled": -6.74, "lowest_empty": -4.5, "shares_of_those_on_the_adsorbate": [0.0, 0.89]}}}, "runs_below": "They are those on the slab with its adsorbate, and any that ran out of memory. The references' had like inputs, and are left out with their warnings. The first steps were stopped after six on purpose, which the DFT code can call a failure.", "run_times": ["search for poses with the learned potential PET-MAD-S 1.6.0 and D3 (153 atoms): 1,076 s on 16 vCPUs (AMD EPYC).", "r²SCAN+rVV10 first steps from several poses in the DFT code (153 atoms): 153 s on 8 vCPUs (AMD EPYC).", "r²SCAN+rVV10 relaxation (153 atoms): 195 s on 8 vCPUs (Intel Xeon).", "r²SCAN+rVV10 forces at displaced structures, for vibrations, in the DFT code (153 atoms): 2,302 s on 8 vCPUs (Intel Xeon).", "r²SCAN+rVV10 single point (153 atoms): 741 s on 8 vCPUs (Intel Xeon).", "rev-vdW-DF2 and RPBE single points (153 atoms): 172 s on 8 vCPUs (AMD EPYC).", "HSE06 single point (153 atoms): 976 s on 8 vCPUs (Intel Xeon).", "run in the DFT code that needed more memory: 483 s on 8 vCPUs (AMD EPYC).", "ωB97M-V single point (153 atoms): 1,347 s on 16 vCPUs (AMD EPYC)."]}